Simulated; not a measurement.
{"formula": "InAl7N8", "space_group": "Cm", "property": "a dopant's or impurity's charge states, levels and formation energy", "of": {"defect": "C on In's site"}, "series": ["Guests on In's site in InAl7N8 (Cm)", "C on In's site in different crystals"], "results": {"r²SCAN": {"method": {"name": "r²SCAN supercell at one k-point, searched from several starting structures in PBEsol, corrected for its size, and set against HSE06's band edges, with the energies of the states that are stable or nearly so from a larger supercell of 128 atoms", "program": "VASP 6.6.1 for the supercells and the alignment of the band edges, and our DFT code for the host's permittivities, gap in HSE06 and competing phases, with our own scripts for the search, the relaxations and the size correction", "known_error": "As it's run here, 16 levels of single donors were 0.12 eV from measured ones on average, or 39% of their mean depth. It gave no value for 4 more, which may be the harder ones. The tests of the method as it's run here weren't blind: the calculation, and our rules for which values count, were refined after results on those cases had been seen, though nothing was fitted to them. With earlier builds and no larger supercell, a blind test missed our pass mark on 20 donors, whose depths were 0.15 eV from measured ones on average (75% of the mean depth). Formation energies were checked only for 8 interstitial 3d metals in Si, and were 0.43 eV (16%) from measured ones on average, and mostly too low.", "formation_energies": "They are VASP's, all raised by 0.04 eV, which is our DFT code's difference from it on single points at a charge of +1, each with its own elements. That is because VASP's PAW files here are lighter."}, "values": {"host_band_gap_in_HSE06_eV": 4.53, "stable_charges": [1, 0, -1], "transition_levels": [{"charges": "+1/0", "above_valence_band_eV": 3.8, "below_conduction_band_eV": 0.73}, {"charges": "0/-1", "above_valence_band_eV": 3.98, "below_conduction_band_eV": 0.55}], "formation_energy_with_fermi_level_at_valence_band_top_eV": {"+1": 0.45, "0": 4.25, "-1": 8.23}, "formation_energy_with_fermi_level_in_mid_gap_eV": 2.72, "growth_for_these_energies": {"chemical_potentials_from_elements_at_0_K_eV": {"C": 0.0, "In": 0.0}, "in_equilibrium_with": ["the phases into which the crystal would decompose, in its place", "elemental C", "elemental In", "solid InN from the Materials Project"]}, "unpaired_electrons": {"+1": 0, "0": 1, "-1": 0}, "capture_of_a_carrier": {"charge_before": 0, "captures": "hole", "zero_phonon_line_eV": 3.8, "relaxation_energy_eV": 1.24, "mean_phonon_energy_meV": 68, "huang_rhys_factor": 18.1, "classical_barrier_to_nonradiative_capture_eV": 1.33, "emission_peak_if_radiative_eV": 2.57, "emission_width_at_300_K_eV": 0.73}}, "bader_charges": {"method": "Bader's partition of r²SCAN's density in our DFT code, on VASP's structures and spins, in units of e. They are usually much smaller than formal charges.", "by_the_cell's_charge": {"+1": {"guest": 0.99, "atom_that_it_replaces": 1.54, "nearest_neighbours": [{"element": "N", "count": 4, "mean_charge": -1.91, "in_the_perfect_crystal": -2.27}]}, "0": {"guest": 0.83, "atom_that_it_replaces": 1.54, "nearest_neighbours": [{"element": "N", "count": 3, "mean_charge": -1.94, "in_the_perfect_crystal": -2.27}]}, "−1": {"guest": 0.16, "atom_that_it_replaces": 1.54, "nearest_neighbours": [{"element": "N", "count": 3, "mean_charge": -1.98, "in_the_perfect_crystal": -2.26}]}}}, "second_code": {"method": "Our DFT code repeated the stable states in r²SCAN as single points on VASP's structures and spins, with its own PAW files and its own energies of the elements. It then searched each for a lower electronic state, with the spin free and the atoms held. The structures, the band edges, any change in a larger supercell and any hydrogen-like estimate are taken from the first calculation, so those aren't checked.", "levels_above_valence_band": {"(+1/0)": {"VASP_eV": 3.8, "dft_eV": 3.82, "difference_as_percent_of_the_gap": 0.5}, "(0/−1)": {"VASP_eV": 3.98, "dft_eV": 4.0, "difference_as_percent_of_the_gap": 0.5}}, "formation_energy_from_the_elements_in_mid_gap": {"VASP_eV": 2.68, "dft_eV": 2.71, "difference_as_percent": 1.4}, "search_by_charge": {"+1": "It found no state more than 0.05 eV lower.", "0": "It found no state more than 0.05 eV lower.", "−1": "It found no state more than 0.05 eV lower."}}, "g0w0": {"method": "Our DFT code ran G₀W₀ from r²SCAN, without spin–orbit coupling, on the host's own cell, with a k-mesh of 3×3×3, and on the defect's closed shells, with the supercell's 64 sites and one k-point. A closed shell's quasiparticle gives the level with the atoms held, and our own code corrects that for the cell's size, taking its charge as a point. VASP's energy of the relaxation that follows is added where an electron leaves, and subtracted where one arrives. A level that takes several electrons at once is the mean of its steps. These levels weren't converged in the cell's size or checked against measurements, and a d or f level can depend strongly on the functional from which G₀W₀ starts.", "host's_gap_eV": 5.17, "levels": {"(0/−1)": {"r²SCAN's_level_as_percent_of_HSE06's_gap": 88, "G₀W₀'s_level_above_its_valence_band_eV": 4.17, "as_percent_of_its_gap": 81, "steps": [{"from_charge": -1, "to_charge": 0, "G₀W₀'s_level_with_the_atoms_held_eV": 2.53, "r²SCAN's_relaxation_energy_eV": 1.65, "change_in_a_larger_supercell_eV": -0.01}]}}}}, "HSE06": {"method": {"name": "HSE06 supercell at one k-point, with the atoms relaxed from where r²SCAN left them after a search in PBEsol, and corrected for its size, with r²SCAN's changes of energy in a larger supercell of 128 atoms", "program": "Our DFT code, after the semilocal runs in VASP 6.6.1, with our own scripts for the search, the relaxations and the size correction", "known_error": "As it's run here, 19 levels of single donors were 0.10 eV from measured ones on average, or 32% of their mean depth. It gave no value for 1 more, which may be the harder ones. The tests of the method as it's run here weren't blind: the calculation, and our rules for which values count, were refined after results on those cases had been seen, though nothing was fitted to them. With an earlier build of VASP, no larger supercell and the atoms held, a blind test missed our pass mark on 20 donors, whose depths were 0.13 eV from measured ones on average (59% of the mean depth)."}, "values": {"host_band_gap_eV": 4.54, "stable_charges": [1, 0, -1], "transition_levels": [{"charges": "+1/0", "above_valence_band_eV": 3.87, "below_conduction_band_eV": 0.67}, {"charges": "0/-1", "above_valence_band_eV": 3.93, "below_conduction_band_eV": 0.61}], "capture_of_a_carrier": {"charge_before": 0, "captures": "hole", "zero_phonon_line_eV": 3.87, "relaxation_energy_eV": 1.34, "mean_phonon_energy_meV": 72, "huang_rhys_factor": 18.6, "classical_barrier_to_nonradiative_capture_eV": 1.19, "emission_peak_if_radiative_eV": 2.53, "emission_width_at_300_K_eV": 0.78}}}, "DD-RSH-CAM": {"method": {"name": "DD-RSH-CAM supercell at one k-point, with the atoms relaxed from where r²SCAN left them after a search in PBEsol, and corrected for its size, with r²SCAN's changes of energy in a larger supercell of 128 atoms", "program": "Our DFT code, after the semilocal runs in VASP 6.6.1, with our own scripts for the search, the relaxations and the size correction", "known_error": "As it's run here, 20 levels of single donors were 0.15 eV from measured ones on average, or 50% of their mean depth, and mostly too deep. The tests of the method as it's run here weren't blind: the calculation, and our rules for which values count, were refined after results on those cases had been seen, though nothing was fitted to them. With an earlier build of VASP, no larger supercell and the atoms held, a blind test missed our pass mark on 17 donors, whose depths were 0.19 eV from measured ones on average (79% of the mean depth)."}, "values": {"host_band_gap_eV": 5.22, "stable_charges": [1, 0, -1], "transition_levels": [{"charges": "+1/0", "above_valence_band_eV": 4.35, "below_conduction_band_eV": 0.86}, {"charges": "0/-1", "above_valence_band_eV": 4.56, "below_conduction_band_eV": 0.66}], "capture_of_a_carrier": {"charge_before": 0, "captures": "hole", "zero_phonon_line_eV": 4.35, "relaxation_energy_eV": 1.27, "mean_phonon_energy_meV": 79, "huang_rhys_factor": 16.1, "classical_barrier_to_nonradiative_capture_eV": 1.87, "emission_peak_if_radiative_eV": 3.08, "emission_width_at_300_K_eV": 0.78}}}}, "agreement": "The functionals r²SCAN, HSE06 and DD-RSH-CAM agree that this defect can turn positive (a donor level) or negative (an acceptor level), and that it is stable at a charge of +1, 0 and −1. A level counts here however deep it is, and needn't dope the crystal. Of the levels that can be compared, (+1/0) differs most: r²SCAN, HSE06 and DD-RSH-CAM put it 84%, 85% and 83% of the way up their gaps, and differ by 2% of the gap. These results aren't independent: the hybrids start from r²SCAN's structures and spins, or from each other's, and try no other charge, and r²SCAN takes HSE06's band edges.", "formation_energy_from_the_elements_in_mid_gap": {"about": "The guest comes from its element at 0 K, and any atom that it replaces returns to its own, so no compound limits their chemical potentials. The Fermi level is in the middle of HSE06's gap, and each method has its own lowest charge there. The elements have r²SCAN's structures and magnetic orders in each method, but for weak moments and moves worth under 0.05 eV, and any change that r²SCAN found in a larger supercell is added in each. Unless it's noted otherwise, the r²SCAN and rev-vdW-DF2 values are VASP's, shifted by our DFT code's difference from it on single points in r²SCAN. The HSE06 value comes from the same code and supercells as its levels, with no dispersion forces. The rev-vdW-DF2 value comes from single points in VASP on r²SCAN's structures and spins, at each charge within 0.5 eV of the lowest in r²SCAN. HSE06's and rev-vdW-DF2's formation energies haven't been checked against measurements.", "r²SCAN": {"program": "VASP, shifted towards our DFT code", "charge": 1, "energy_eV": 2.71}, "HSE06": {"program": "our DFT code", "charge": 1, "energy_eV": 2.54, "by_charge_with_fermi_level_at_valence_band_top_eV": {"+1": 0.27, "0": 4.14, "−1": 8.07}}, "rev-vdW-DF2": {"program": "VASP, shifted towards our DFT code", "charge": 1, "energy_eV": 1.89}, "agreement": {"on_the_sign": "they agree", "spread_eV": 0.82, "spread_as_percent_of_the_mean_size": 34}}, "explaining_quantities": {"about": "These are for the first supercell, and the charges that came out stable, except those whose energy is only an estimate. Each functional relaxes from the last one's structure, and stops once it's predicted to gain under 8 meV more (16 in r²SCAN, after its first step), so distances may be a few hundredths of an Å off its own minimum, or still the last one's. One k-point can split bonds that should be equal, by as much as 6% for a soft centre in a narrow gap, and so a splitting of that size doesn't show a real distortion. A guest's move off its site may be false too. Orbitals are Kohn–Sham ones at the supercell's one k-point, which misses the band edges, and count from that functional's own valence-band top with no correction for the cell's charge, so they aren't transition levels. The nearest atoms needn't all be bonded.", "host_band_edges_on_r²SCAN's_structure_with_the_mean_potentials_aligned": {"r²SCAN": {"valence_band_top_eV": 0.0, "conduction_band_bottom_eV": 3.81}, "HSE06": {"valence_band_top_eV": -0.63, "conduction_band_bottom_eV": 3.9}}, "host_static_permittivity_in_r²SCAN_principal_values": [8.3, 8.3, 9.5], "r²SCAN": {"moments_and_shares": "within VASP's atomic spheres", "nearest_atoms_of_the_replaced_atom_Å": {"N": [2.08, 2.08, 2.09, 2.11]}, "by_charge": {"+1": {"nearest_atoms_Å": {"N": [1.57, 1.57, 1.59, 1.59]}, "guest_off_its_site_Å": 0.03, "largest_move_of_a_host_atom_Å": 0.53, "the_cell's_moment_μB": 0, "highest_filled_orbital": {"eV": -0.08, "percent_on_the_guest": 0}, "lowest_empty_orbital": {"eV": 4.49, "percent_on_the_guest": 3}}, "0": {"nearest_atoms_Å": {"N": [1.47, 1.49, 1.49], "Al": [2.66]}, "guest_off_its_site_Å": 0.65, "largest_move_of_a_host_atom_Å": 0.54, "the_cell's_moment_μB": 1, "moment_on_the_guest_μB": 0.44, "highest_filled_orbital": {"eV": 2.71, "percent_on_the_guest": 52}, "lowest_empty_orbital": {"eV": 4.44, "percent_on_the_guest": 14}}, "-1": {"nearest_atoms_Å": {"N": [1.58, 1.58, 1.59], "Al": [2.23]}, "guest_off_its_site_Å": 0.96, "largest_move_of_a_host_atom_Å": 0.51, "the_cell's_moment_μB": 0, "highest_filled_orbital": {"eV": 2.02, "percent_on_the_guest": 39}, "lowest_empty_orbital": {"eV": 4.73, "percent_on_the_guest": 2}}}}, "HSE06": {"moments_and_shares": "Hirshfeld's and Voronoi's, in our DFT code", "nearest_atoms_of_the_replaced_atom_Å": {"N": [2.08, 2.08, 2.08, 2.11]}, "by_charge": {"+1": {"nearest_atoms_Å": {"N": [1.56, 1.56, 1.58, 1.58]}, "guest_off_its_site_Å": 0.03, "largest_move_of_a_host_atom_Å": 0.55, "the_cell's_moment_μB": 0, "highest_filled_orbital": {"eV": -0.08, "percent_on_the_guest": 0}, "lowest_empty_orbital": {"eV": 5.28, "percent_on_the_guest": 2}}, "0": {"nearest_atoms_Å": {"N": [1.47, 1.48, 1.48], "Al": [2.65]}, "guest_off_its_site_Å": 0.66, "largest_move_of_a_host_atom_Å": 0.53, "the_cell's_moment_μB": 1, "moment_on_the_guest_μB": 0.49, "highest_filled_orbital": {"eV": 2.92, "percent_on_the_guest": 43}, "lowest_empty_orbital": {"eV": 5.15, "percent_on_the_guest": 17}}, "-1": {"nearest_atoms_Å": {"N": [1.57, 1.57, 1.58], "Al": [2.24]}, "guest_off_its_site_Å": 0.95, "largest_move_of_a_host_atom_Å": 0.51, "the_cell's_moment_μB": 0, "highest_filled_orbital": {"eV": 2.17, "percent_on_the_guest": 37}, "lowest_empty_orbital": {"eV": 5.51, "percent_on_the_guest": 1}}}}, "DD-RSH-CAM": {"moments_and_shares": "Hirshfeld's and Voronoi's, in our DFT code", "nearest_atoms_of_the_replaced_atom_Å": {"N": [2.08, 2.08, 2.08, 2.11]}, "by_charge": {"+1": {"nearest_atoms_Å": {"N": [1.56, 1.56, 1.58, 1.58]}, "guest_off_its_site_Å": 0.03, "largest_move_of_a_host_atom_Å": 0.54, "the_cell's_moment_μB": 0, "highest_filled_orbital": {"eV": -0.08, "percent_on_the_guest": 0}, "lowest_empty_orbital": {"eV": 6.07, "percent_on_the_guest": 2}}, "0": {"nearest_atoms_Å": {"N": [1.47, 1.48, 1.48], "Al": [2.64]}, "guest_off_its_site_Å": 0.66, "largest_move_of_a_host_atom_Å": 0.53, "the_cell's_moment_μB": 1, "moment_on_the_guest_μB": 0.51, "highest_filled_orbital": {"eV": 3.04, "percent_on_the_guest": 42}, "lowest_empty_orbital": {"eV": 6.01, "percent_on_the_guest": 10}}, "-1": {"nearest_atoms_Å": {"N": [1.57, 1.57, 1.58], "Al": [2.23]}, "guest_off_its_site_Å": 0.96, "largest_move_of_a_host_atom_Å": 0.51, "the_cell's_moment_μB": 0, "highest_filled_orbital": {"eV": 2.26, "percent_on_the_guest": 37}, "lowest_empty_orbital": {"eV": 6.3, "percent_on_the_guest": 1}}}}}, "structure": {"host": {"relaxed_in": "r²SCAN", "relaxed_by": "our DFT code", "cell": {"a": 10.17, "b": 6.315, "c": 7.464, "beta": 132.77}, "sites": [["In", "2a", 0, 0, 0], ["Al", "2a", 0.0872, 0, 0.6678], ["Al", "2a", 0.5008, 0, 0.0076], ["Al", "2a", 0.5767, 0, 0.6676], ["Al", "4b", 0.2497, 0.2528, 0.5039], ["Al", "4b", 0.3373, 0.2498, 0.1753], ["N", "2a", 0.2086, 0, 0.0022], ["N", "2a", 0.277, 0, 0.6695], ["N", "2a", 0.6919, 0, 0.0059], ["N", "2a", 0.7506, 0, 0.6437], ["N", "4b", 0.0273, 0.2674, 0.1858], ["N", "4b", 0.439, 0.2528, 0.5054]], "starting_structure": "an ordered model of a disordered alloy, made by putting other elements into a structure from the Materials Project or the Crystallography Open Database and relaxing it with the learned potential PET-OMat"}, "defect_in_r²SCAN": {"supercell_vectors_Å": [[-5.07, 6.315, 5.478], [5.07, 6.315, -5.478], [-5.1, 6.315, -5.481]], "the_16_nearest_atoms_from_the_guest_by_charge_Å": {"+1": [["N", -0.51, 1.29, 0.75], ["N", -0.51, -1.29, 0.74], ["N", 1.59, 0.0, -0.01], ["N", -0.54, 0.0, -1.5], ["Al", 2.41, 1.57, 0.91], ["Al", 2.41, -1.57, 0.91], ["Al", -2.51, 1.5, 0.88], ["Al", -2.51, -1.5, 0.87], ["Al", 2.45, 0.0, -1.84], ["Al", 0.0, 1.56, -2.64], ["Al", -0.01, -1.56, -2.64], ["Al", 0.0, 1.5, 2.68], ["Al", 0.0, -1.51, 2.68], ["Al", 0.0, 3.09, -0.05], ["Al", 0.0, -3.09, -0.04], ["Al", -2.58, 0.0, -1.77]], "0": [["N", 1.42, 0.0, -0.41], ["N", -0.68, -1.29, 0.29], ["N", -0.68, 1.29, 0.29], ["Al", -0.19, 1.53, 2.16], ["Al", -0.19, -1.53, 2.16], ["N", -0.93, 0.0, -2.58], ["Al", 2.25, -1.58, 0.38], ["Al", 2.25, 1.58, 0.38], ["Al", -2.69, -1.48, 0.3], ["Al", -2.69, 1.48, 0.3], ["Al", -0.21, -3.05, -0.63], ["Al", -0.21, 3.05, -0.63], ["N", -0.78, 0.0, 3.1], ["N", 1.7, -1.61, 2.2], ["N", 1.7, 1.61, 2.2], ["Al", 2.17, 0.0, -2.41]], "-1": [["N", -0.8, 0.57, 1.24], ["N", 1.39, -0.66, 0.36], ["N", -0.83, -0.77, -1.12], ["Al", -0.22, 2.19, 0.36], ["Al", -0.22, 0.78, -2.08], ["Al", 2.21, 0.79, 1.36], ["Al", 2.25, -0.78, -1.39], ["N", 1.67, 0.78, -2.3], ["N", -0.9, 2.43, -1.42], ["N", 1.72, 2.41, 0.47], ["N", -0.9, -2.54, 1.47], ["Al", -2.74, 0.67, 1.34], ["Al", -0.26, -2.34, -2.11], ["Al", -2.8, -0.81, -1.28], ["Al", -0.26, 0.66, 3.12], ["Al", 2.02, -2.33, 1.35]]}}}, "notes": {"on all the methods": ["Charges from +1 to −1 were calculated, in a supercell of 64 atoms whose images lie 9.8 Å apart. There, at one mean-value k-point, away from Γ, VASP relaxed 37 defect structures with PBEsol, and then, with r²SCAN, the best at each charge that the defect held. A relaxation stops, often at its first step in the second functional, once it is predicted to gain under 4 meV more in the first or 8 meV in the second (16 after its first step), and that gain is counted. One that runs out of steps may have up to 50 meV left. The size correction (after Kumagai and Oba) uses a static permittivity of 8.3 to 9.5 by axis. Of the structures in PBEsol, 20 began from random distortions, at charges of +1, 0 and −1. Where PBEsol left other forms near the best there, the lowest few were relaxed in r²SCAN too. Last, four in PBEsol began from the best structure of a nearby charge. That stage found no clearly lower state that is counted. Since the first supercell's size can decide between close structures, one more of them, at a charge of 0, was relaxed in r²SCAN in a larger one too. No clearly lower state came of that.", "Only the nearest neighbours are listed, so longer bonds may be left out.", "Every value leaves out spin–orbit coupling, which in r²SCAN hardly changes the host's gap.", "The host was relaxed with its symmetry kept. On a coarser k-mesh that both codes took, VASP's gap with the supercell's PAW files differs from our DFT code's in HSE06 by −0.011 eV (−0.2%), and in DD-RSH-CAM by −0.041 eV (−0.8%). The conduction-band bottom is set by our DFT code's gap, so depths below it from VASP's cells would change by as much against VASP's own.", "DD-RSH-CAM's share of exact exchange comes from the electronic permittivity in r²SCAN, and wasn't made self-consistent. Fitted to the screening in the random-phase approximation on r²SCAN's bands, its inverse range is 1.43 Å⁻¹.", "The search can still miss a lower structure. In 91 settled defects of a random sample, twelve further random starting structures at each charge that they held lowered the least energy at some Fermi level by over 0.1 eV in 11, in r²SCAN's first supercell. The median of those falls was 0.4 eV (17% of the gap), and the largest 1.9 eV. Counting unstable charges too, 27 of 424 states fell by over 0.1 eV. This record's values include no such further random structures.", "To scale any error here, 0.1 eV is 2.2% of this crystal's gap in HSE06. The tests and other runs of ours that the methods' notes cite mostly used earlier builds of the programs."], "on r²SCAN": ["Aligned by the mean electrostatic potential, HSE06's valence-band top lies 0.63 eV below r²SCAN's, and its conduction-band bottom 0.09 eV above r²SCAN's, whose gap is 3.81 eV with the supercell's settings. Unless it is said below, a deep level stays put while those edges move, so its depth changes by that edge's shift.", "With r²SCAN, VASP also relaxed the states that are stable or nearly so in a larger supercell, of 128 atoms whose images lie 12.0 Å apart, and corrected them likewise. That changed their energies by +0.11 eV at +1, +0.02 eV at 0 and +0.01 eV at −1. The results include those changes, while the structures and the relaxation that follows a capture are the first cell's. Any other charge takes the change of the nearest one that was repeated. Counting from the valence-band top, the first cell alone gave (+1/0) at 3.88 eV; (0/−1) at 4.00 eV. A still larger cell might move the formation energy by up to as much again, either way.", "At a charge of +1, it has 4 N at 1.58 Å, where In had 4 N at 2.08 to 2.11 Å. At a charge of 0, with one unpaired electron and 77% of the atoms' spin on one C, it has 3 N at 1.49 Å, where In had 4 N at 2.08 to 2.11 Å (of which 1 N is now 2.74 Å away), and lies 0.7 Å off the site. At a charge of −1, it has 3 N at 1.58 Å, where In had 4 N at 2.08 to 2.11 Å (of which 1 N is now 3.07 Å away), and lies 1.0 Å off the site.", "By these energies the crystal can't form from N₂ at 1000 K and 1 bar (−1.03 eV for N), so, of the growths that its competing phases allow, the one that needs the least of that gas is taken, whether or not it is the best. These energies put the crystal 45 meV per atom above its competing phases of other formulas, so it is taken as level with them, which narrows the chemical potentials' range or fixes them.", "At a charge of 0 the defect can capture a hole from the valence-band top, which frees 3.80 eV. The atoms then move, by 3.6 amu^½ Å in mass-weighted distance, and give 1.24 eV to phonons, so the emission peaks at 2.57 eV. Of that relaxation, 0.23 eV is the correction for the cell's size, mostly for the ions' polarisation beyond it. The motion and its forces are only those within the cell. By the forces that set off that motion, the phonons' mean energy is 68 meV, and so the Huang–Rhys factor is 18. That makes the band 0.68 eV wide at half its height in the cold, and 0.73 eV at 300 K. The two states' parabolas cross 1.3 eV up, which is the classical barrier to capture without light. Any error in HSE06's gap passes into these energies. Stiff modes rule the phonons' mean energy, so the Huang–Rhys factor is a lower bound. In our tests of an earlier version of this method in GaN, emission peaks were 0.15 to 0.9 eV too low, or 4 to 26% of its gap.", "The charge 0 is stable by only 0.09 eV, which is within this method's error, so it may not be stable at all. HSE06 often makes so wide a gap too narrow, by a few tenths of an eV or, in the widest, by over 2 eV, so levels may lie further from one edge or both than is given, and one just inside the true gap may be missed. The edges' error also passes into the formation energies of charged states, and of those with a shallow or localised carrier.", "The chemical potentials rest on energies at 0 K in r²SCAN, by our DFT code, of the elements, the host and any competing phases, each relaxed within its symmetry and searched for lower magnetic states in small cells. Those phases were picked from lists of known and predicted crystals by earlier calculations and learned potentials' estimates, so one may have been missed. Unmeasured cells that seem to be only the host with a little of the guest weren't counted."], "on HSE06": ["Our DFT code then relaxed the perfect cell and four of the defect's structures in HSE06, on the same lattice. The perfect cell's atoms moved by up to 0.01 Å, which gained 0.01 eV, and the defect's structures were given the same moves beforehand. The valence-band top and the gap of 4.54 eV are HSE06's by our DFT code for the crystal's own cell, whose atoms were relaxed likewise, but on a k-mesh and with its symmetry kept. That widened the gap by 0.01 eV.", "At each structure's end our DFT code searched for a lower electronic state, with the net spin free. The atoms were held in that search, so it can miss a state that is lower only once they have moved. For the states that count it found none more than 0.03 eV lower.", "With r²SCAN, VASP also relaxed the states that are stable or nearly so in a larger supercell, of 128 atoms whose images lie 12.0 Å apart, and corrected them likewise. That changed their energies by +0.11 eV at +1, +0.02 eV at 0 and +0.01 eV at −1. HSE06 wasn't run in that cell, and its energies at those charges are given the same changes. Any other charge takes the change of the nearest one that was repeated.", "As the Fermi level rises through the gap, the defect's charge goes from +1 to 0, then −1. (+1/0) lies 3.87 eV above the valence-band top and 0.67 eV below the conduction-band bottom. (0/−1) lies 3.93 eV above the valence-band top and 0.61 eV below the conduction-band bottom.", "Counting from the valence-band top, the study from r²SCAN's energies, in HSE06's gap of 4.53 eV on r²SCAN's structure, has (+1/0) at 3.80 eV; (0/−1) at 3.98 eV.", "At a charge of +1, it has 4 N at 1.57 Å, where In had 4 N at 2.07 to 2.10 Å. At a charge of 0, with one unpaired electron and 49% of the atoms' spin on one C, it has 3 N at 1.48 Å, where In had 4 N at 2.07 to 2.10 Å (of which 1 N is now 2.73 Å away), and lies 0.7 Å off the site. At a charge of −1, it has 3 N at 1.58 Å, where In had 4 N at 2.07 to 2.10 Å (of which 1 N is now 3.05 Å away), and lies 1.0 Å off the site.", "The defect's own relaxation in HSE06 gained 0.01 eV at +1, 0.00 eV at 0 and 0.01 eV at −1.", "At a charge of 0 the defect can capture a hole from the valence-band top, which frees 3.87 eV. The atoms then move, by 3.7 amu^½ Å in mass-weighted distance, and give 1.34 eV to phonons, so the emission peaks at 2.53 eV. Of that relaxation, 0.23 eV is the correction for the cell's size, mostly for the ions' polarisation beyond it. The motion and its forces are only those within the cell. By the forces that set off that motion, the phonons' mean energy is 72 meV, and so the Huang–Rhys factor is 19. That makes the band 0.73 eV wide at half its height in the cold, and 0.78 eV at 300 K. The two states' parabolas cross 1.2 eV up, which is the classical barrier to capture without light. Any error in HSE06's gap passes into these energies. Stiff modes rule the phonons' mean energy, so the Huang–Rhys factor is a lower bound. This hybrid's light, as it's calculated here, wasn't checked against measurement.", "The charge 0 is stable by only 0.03 eV, which is within this method's error, so it may not be stable at all. HSE06 often makes so wide a gap too narrow, by a few tenths of an eV or, in the widest, by over 2 eV, so levels may lie further from one edge or both than is given, and one just inside the true gap may be missed."], "on DD-RSH-CAM": ["Our DFT code then relaxed the perfect cell and four of the defect's structures in DD-RSH-CAM, on the same lattice. The perfect cell's atoms moved by up to 0.01 Å, which gained 0.01 eV, and the defect's structures were given the same moves beforehand. The valence-band top and the gap of 5.22 eV are DD-RSH-CAM's by our DFT code for the crystal's own cell, whose atoms were relaxed likewise, but on a k-mesh and with its symmetry kept. That widened the gap by 0.01 eV. DD-RSH-CAM's share of exact exchange falls from 100% at short range to 22% at long range, which is the inverse of the crystal's electronic permittivity, and is half way between at 0.3 Å.", "At each structure's end our DFT code searched for a lower electronic state, with the net spin free. The atoms were held in that search, so it can miss a state that is lower only once they have moved. For the states that count it found none more than 0.03 eV lower.", "With r²SCAN, VASP also relaxed the states that are stable or nearly so in a larger supercell, of 128 atoms whose images lie 12.0 Å apart, and corrected them likewise. That changed their energies by +0.11 eV at +1, +0.02 eV at 0 and +0.01 eV at −1. DD-RSH-CAM wasn't run in that cell, and its energies at those charges are given the same changes. Any other charge takes the change of the nearest one that was repeated.", "As the Fermi level rises through the gap, the defect's charge goes from +1 to 0, then −1. (+1/0) lies 4.35 eV above the valence-band top and 0.86 eV below the conduction-band bottom. (0/−1) lies 4.56 eV above the valence-band top and 0.66 eV below the conduction-band bottom.", "Counting from the valence-band top, the study from r²SCAN's energies, in HSE06's gap of 4.5 eV, has (+1/0) at 3.80 eV; (0/−1) at 3.98 eV. That puts (+1/0) 0.73 eV and (0/−1) 0.55 eV below HSE06's conduction-band bottom.", "At a charge of +1, it has 4 N at 1.57 Å, where In had 4 N at 2.07 to 2.11 Å. At a charge of 0, with one unpaired electron and 51% of the atoms' spin on one C, it has 3 N at 1.48 Å, where In had 4 N at 2.07 to 2.11 Å (of which 1 N is now 2.75 Å away), and lies 0.7 Å off the site. At a charge of −1, it has 3 N at 1.58 Å, where In had 4 N at 2.07 to 2.11 Å (of which 1 N is now 3.07 Å away), and lies 1.0 Å off the site.", "The defect's own relaxation in DD-RSH-CAM gained 0.01 eV at +1, 0.01 eV at 0 and 0.01 eV at −1.", "At a charge of 0 the defect can capture a hole from the valence-band top, which frees 4.35 eV. The atoms then move, by 3.7 amu^½ Å in mass-weighted distance, and give 1.27 eV to phonons, so the emission peaks at 3.08 eV. Of that relaxation, 0.24 eV is the correction for the cell's size, mostly for the ions' polarisation beyond it. The motion and its forces are only those within the cell. By the forces that set off that motion, the phonons' mean energy is 79 meV, and so the Huang–Rhys factor is 16. That makes the band 0.75 eV wide at half its height in the cold, and 0.78 eV at 300 K. The two states' parabolas cross 1.9 eV up, which is the classical barrier to capture without light. Any error in DD-RSH-CAM's gap passes into these energies. Stiff modes rule the phonons' mean energy, so the Huang–Rhys factor is a lower bound. This hybrid's light, as it's calculated here, wasn't checked against measurement.", "The charge 0 is stable by only 0.10 eV, which is within this method's error, so it may not be stable at all."]}, "run_times": ["HSE06 single point, with a search for lower states, in our DFT code, 2 runs (64 atoms): 52 to 257 s each on 8 vCPUs (AMD EPYC, Intel Xeon).", "HSE06 relaxation, with a search for lower states, in our DFT code, 5 runs (64 atoms): 114 to 479 s each on 8 vCPUs (AMD EPYC, Intel Xeon).", "HSE06 band edges of the host in our DFT code (16 atoms): 20 s on 16 vCPUs (AMD EPYC).", "HSE06 relaxation of the host's own cell in our DFT code (16 atoms): 82 s on 8 vCPUs (Intel Xeon).", "HSE06 band edges of the host in our DFT code (16 atoms): 69 s on 8 vCPUs (Intel Xeon).", "DD-RSH-CAM single point, with a search for lower states, in our DFT code, 2 runs (64 atoms): 163 to 270 s each on 8 vCPUs (AMD EPYC, Intel Xeon).", "DD-RSH-CAM relaxation, with a search for lower states, in our DFT code, 5 runs (64 atoms): 249 to 707 s each on 8 vCPUs (AMD EPYC, Intel Xeon).", "DD-RSH-CAM band edges of the host in our DFT code (16 atoms): 29 s on 16 vCPUs (AMD EPYC).", "DD-RSH-CAM relaxation of the host's own cell in our DFT code (16 atoms): 123 s on 8 vCPUs (Intel Xeon).", "DD-RSH-CAM band edges of the host in our DFT code (16 atoms): 55 s on 8 vCPUs (Intel Xeon).", "HSE06 single point of a reference in our DFT code, 2 runs (1 to 4 atoms): 24 to 26 s each on 8 vCPUs (AMD EPYC).", "r²SCAN single point, with a search for lower states, in our DFT code, 4 runs (64 atoms): 25 to 117 s each on 8 vCPUs (AMD EPYC, Intel Xeon).", "r²SCAN single point of a reference in our DFT code, 2 runs (1 to 4 atoms): 4 to 5 s each on 8 vCPUs (AMD EPYC).", "G₀W₀ of the host in our DFT code (16 atoms): 14 s on 16 vCPUs (AMD EPYC).", "G₀W₀ of a doped supercell in our DFT code (64 atoms): 121 s on 16 vCPUs (Intel Xeon)."]}